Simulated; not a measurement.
{"formula": "Cs2Pb2SeS2", "space_group": "C2/m", "property": "orbital make-up of the electronic states", "method": {"name": "r²SCAN+rVV10, with Löwdin's projections of the states", "program": "our DFT code", "known_error": "In our tests on 61 crystals, our DFT code and VASP agreed within 0.05 eV on a centre and 1 point on a share nine times in ten, but another choice of orbitals often changes a share by 10 to 60% of itself, and typically moves a centre by 0.1 eV, or by 0.3 for an early metal's d and 0.7 for a metal's p."}, "notes": ["Our DFT code projects the states on free atoms' orbitals, made orthogonal by Löwdin's method, and our own script averages over energy, so counts and shares are approximate.", "A shell's centre is the mean energy of the middle 80% of its filled states, over all its element's atoms, and its marks are the means around their 10% and 90% points. Its count includes its share of the bonds, so a formally empty shell has one too.", "Energies are from the valence-band top, and states are counted down to −17 eV. A shell may have gaps between its marks, so its centre is a mean and needn't be a level. Weight in a distant band can pull a mark far out, and the centre too.", "The shares of the highest filled and the lowest empty state are means over any states that are degenerate with them. Those within 0.3 eV can differ, since a flatter band nearby can outweigh that state.", "The rest of the states lies in shells that aren't named, such as most elements' outer s, or in no orbital, as between the atoms. Most metals' empty p shells aren't projected on, so their neighbours' counts and shares take in part of that weight.", "The empty d shell of Cs isn't projected on, so the other atoms' shares take in part of that weight.", "These states are calculated without spin–orbit coupling, which would split Cs 5p, Pb 6p and Se 4p.", "The remaining notes are on the crystal's structure and ground state.", "Without spin–orbit coupling, the gap in r²SCAN+rVV10 of a compound of Pb, Bi or Po can be far wider than the real one, as it is in PbTe and Bi₂Te₃.", "With spin–orbit coupling a gap in r²SCAN+rVV10 is usually too narrow, so it needn't be nearer the real one than the gap without."], "structure": {"cell": {"a": 13.824, "b": 4.107, "c": 10.084, "beta": 121.57}, "sites": [["Cs", "4i", 0.443, 0, 0.6654], ["Pb", "4i", 0.231, 0, 0.1272], ["Se", "2a", 0, 0, 0], ["S", "4i", 0.1912, 0, 0.6684]], "relaxed_in": "r²SCAN+rVV10", "starting_structure": "a calculated one from the Alexandria database"}, "values": {"filled_shells": {"Cs 5p": {"electrons_per_atom": 6.0, "centre_eV": -8.38, "lower_mark_eV": -8.7, "upper_mark_eV": -8.0}, "Pb 6s": {"electrons_per_atom": 1.8, "centre_eV": -7.55, "lower_mark_eV": -11.1, "upper_mark_eV": -2.5}, "Pb 6p": {"electrons_per_atom": 1.8, "centre_eV": null, "lower_mark_eV": null, "upper_mark_eV": -1.2}, "Se 4p": {"electrons_per_atom": 4.9, "centre_eV": -1.35, "lower_mark_eV": -4.1, "upper_mark_eV": -0.3}, "S 3p": {"electrons_per_atom": 4.9, "centre_eV": -1.9, "lower_mark_eV": -4.1, "upper_mark_eV": -0.8}}, "shares_within_0.3_eV_of_the_valence_band_top_percent": {"Se 4p": 52, "S 3p": 30, "Pb 6s": 9, "Pb 6p": 6, "the rest": 4}, "shares_within_0.3_eV_of_the_conduction_band_bottom_percent": {"Pb 6p": 62, "S 3p": 17, "Pb 6s": 6, "Se 4p": 1, "the rest": 13}, "shares_of_the_highest_filled_state_percent": {"Se 4p": 92, "S 3p": 6, "Pb 6p": 1, "the rest": 2}, "shares_of_the_lowest_empty_state_percent": {"Pb 6p": 56, "S 3p": 19, "Pb 6s": 9, "the rest": 17}}, "ground_state": {"method": "r²SCAN+rVV10", "program": "our DFT code", "energy_above_hull_meV_per_atom": 25, "magnetic_order": "none"}, "notes_on_the_results": {"notes": ["Part of Pb 6p lies far down, among the s bands, which pull its lower mark down to −11.4 eV, and can pull its centre too, which comes out at −3.58 eV, so neither is given as a value.", "The highest energy at which Cs 5p holds most of the states is −7.96 eV, with no empty range between that and the next filled states."]}, "run_times": {"this_property": ["Our DFT code, r²SCAN+rVV10 single point with density of states (7 atoms, 7×7×7 k-mesh, 15×15×15 k-mesh for the density of states): 84 s on 16 vCPUs (Intel Xeon)."]}}